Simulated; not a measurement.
{"material": "V in Ag", "family": "solutes and stacking faults in silver and gold", "design": {"metal": "Ag", "solute": "V"}, "subject": "A solute's effect on the intrinsic stacking fault of an fcc metal", "method": "The DFT code: r²SCAN with PAW at 420 eV and Gaussian smearing of 0.2 eV, extrapolated to none. Periodic stacks of six close-packed layers of four atoms, with and without an intrinsic fault, have their atoms relaxed in a fixed cell, on a mesh of 15×15×5 k-points, or 17×17×6 in Cu. A solute's volume comes from the stress in a cube of 108 atoms, which the learned potential PET-OMat relaxes first. It has 6×6×6 k-points, or 3×3×3 where a solute off centre leaves too little symmetry, which moved three solutes' volumes by 0.3 to 0.8 Å³. Solutes from Ti to Co, Nb to Ru and Ta to Os are given a starting spin. If PET-OMat finds that a rattle lowers any stack with the solute, all four start from its rattled minima. Those stacks, and the ones with spin in Ag or Au, have 11×11×4 k-points, or 13×13×5 in Cu.", "check_against_measurements": {"summary": "Six pure metals' faults were compared with the medians of electron microscopy's values (among them Cockayne 1971, Stobbs 1971, Jenkins 1972, Carter 1977, Mills 1989 and Balk 2001), and the ratio between two of them was about 30% off. Five solutes' slopes were 1.6 mJ/m² off for each at.%, against 2.7 for predicting no change: Sn in Ag (Ruff 1967), and in Cu, where ours were all steeper, Al (Carter 1977 and others), Mn (Phil. Mag. A 56, 161, 1987), Zn (Howie 1961) and Ge (J. Phys. Soc. Japan 18 Suppl. II, 118, 1963), the last two being single alloys of 8 to 10 at.% that we set against other studies' pure Cu. A sixth, Mg in Al (Kritzinger 1967), whose measured change is within its own error, was missed by 36. Those slopes took the pure metal as the zero. After tests in thicker stacks the third layer replaced it, and the same five are then 0.95 mJ/m² off, which is no fresh test. Differences between solutes were tested only within Cu, while nothing checks a solute in Au or the added volume.", "properties": {"slope of the stacking-fault energy": {"bar": "missed, with an error of 1.6 mJ/m² on five solutes in Cu and Ag, which is just at the bar and beats the 2.7 of predicting no change, though counting an imprecise measurement in Al would make both about 15, and the slope's zero has since been changed", "least_change_taken_as_resolved": "2.4 mJ/m² per at.%"}}}, "limits": "All is at 0 K. The solute takes the place of a metal atom and lies at random, so it doesn't gather at the fault, and whether it would dissolve or precipitate isn't tested. Each solute has six images of itself two bond lengths away in its layer, with their spins parallel. The third layer is the slope's zero, which leaves out whatever the solute does from afar, as by swelling the lattice. For six solutes in Cu, five of them picked since their third layer lay far from the pure metal's value, stacks of twelve layers gave slopes within 1.0 mJ/m² of these with their own farthest layer as the zero, and within 2.6 with the pure metal as the zero. All four slopes that were checked in Cu were 0.4 to 1.2 mJ/m² too negative, so the sign of a slope smaller than that is unsure. A solute with spin starts from one state in each cell, and no lower one is sought. In the DFT code, another start lowered the unrelaxed stack with the solute beside the fault by 0.04 to 0.06 eV for Ti in Ag, by 0.02 for V in Au, and by under 0.01 for six other pairs. There 0.01 eV is 0.4 mJ/m² in the slope, so the sign of Ti's in Ag is unsure.", "values": [{"property": "volume that one dissolved atom adds", "value": -0.747, "unit": "Å³"}, {"property": "stacking-fault energy of the pure metal", "value": 18.212, "unit": "mJ/m²"}, {"property": "slope of the stacking-fault energy", "value": 0.763, "unit": "mJ/m² per at.%"}], "report": "Ag is fcc here, with a = 4.105 Å and a bulk modulus of 102 GPa.\nIn the grain, V (in place of one Ag, 12 neighbours at 2.89 Å and the next at 4.10, +2.8 µB) changes the volume by -0.75 Å³, or -4% of one Ag atom's. The learned potential PET-OMat relaxed that cell, and r²SCAN relaxed it further.\nAt 0 K, the intrinsic stacking fault of pure Ag costs 18.2 mJ/m². With V as a quarter of the first, second or third layer from the fault, it costs 32.1, 29.5 or 26.1. In so thin a stack the solute's images can shift all three alike, so the third is taken as the zero. A random solution has the first two's differences from it on both sides of the fault, so each at.% changes the fault's energy by +0.76 mJ/m².\nV started with a spin, and keeps 2.9 µB with no fault, and 2.9, 2.9 and 2.9 µB with one.", "cells": [{"cell": "clean grain", "dft_version": "0.2.0", "k_mesh": [6, 6, 6], "energy_eV": -821225.5032094361, "stress_GPa": [[0.0319, -0.0, 0.0], [-0.0, 0.0319, -0.0], [0.0, -0.0, 0.0319]], "total_site_moment_bohr_magnetons": 0.0, "start_made_by": "the ideal lattice", "start_angstrom": {"symbols": ["Ag", "Ag", "Ag", "Ag", "Ag", "Ag", "Ag", "Ag", "Ag", "Ag", "Ag", "Ag", "Ag", "Ag", "Ag", "Ag", "Ag", "Ag", "Ag", "Ag", "Ag", "Ag", "Ag", "Ag", "Ag", "Ag", "Ag", "Ag", "Ag", "Ag", "Ag", "Ag", "Ag", "Ag", "Ag", "Ag", "Ag", "Ag", "Ag", "Ag", "Ag", "Ag", "Ag", "Ag", "Ag", "Ag", "Ag", "Ag", "Ag", "Ag", "Ag", "Ag", "Ag", "Ag", "Ag", "Ag", "Ag", "Ag", "Ag", "Ag", "Ag", "Ag", "Ag", "Ag", "Ag", "Ag", "Ag", "Ag", "Ag", "Ag", "Ag", "Ag", "Ag", "Ag", "Ag", "Ag", "Ag", "Ag", "Ag", "Ag", "Ag", "Ag", "Ag", "Ag", "Ag", "Ag", "Ag", "Ag", "Ag", "Ag", "Ag", "Ag", "Ag", "Ag", "Ag", "Ag", "Ag", "Ag", "Ag", "Ag", "Ag", "Ag", "Ag", "Ag", "Ag", "Ag", "Ag", "Ag"], "cell": [[12.3144, 0.0, 0.0], [0.0, 12.3144, 0.0], [0.0, 0.0, 12.3144]], "positions": [[0.0, 0.0, 0.0], [0.0, 2.0524, 2.0524], [2.0524, 0.0, 2.0524], [2.0524, 2.0524, 0.0], [0.0, 0.0, 4.1048], [0.0, 2.0524, 6.1572], [2.0524, 0.0, 6.1572], [2.0524, 2.0524, 4.1048], [0.0, 0.0, 8.2096], [0.0, 2.0524, 10.262], [2.0524, 0.0, 10.262], [2.0524, 2.0524, 8.2096], [0.0, 4.1048, 0.0], [0.0, 6.1572, 2.0524], [2.0524, 4.1048, 2.0524], [2.0524, 6.1572, 0.0], [0.0, 4.1048, 4.1048], [0.0, 6.1572, 6.1572], [2.0524, 4.1048, 6.1572], [2.0524, 6.1572, 4.1048], [0.0, 4.1048, 8.2096], [0.0, 6.1572, 10.262], [2.0524, 4.1048, 10.262], [2.0524, 6.1572, 8.2096], [0.0, 8.2096, 0.0], [0.0, 10.262, 2.0524], [2.0524, 8.2096, 2.0524], [2.0524, 10.262, 0.0], [0.0, 8.2096, 4.1048], [0.0, 10.262, 6.1572], [2.0524, 8.2096, 6.1572], [2.0524, 10.262, 4.1048], [0.0, 8.2096, 8.2096], [0.0, 10.262, 10.262], [2.0524, 8.2096, 10.262], [2.0524, 10.262, 8.2096], [4.1048, 0.0, 0.0], [4.1048, 2.0524, 2.0524], [6.1572, 0.0, 2.0524], [6.1572, 2.0524, 0.0], [4.1048, 0.0, 4.1048], [4.1048, 2.0524, 6.1572], [6.1572, 0.0, 6.1572], [6.1572, 2.0524, 4.1048], [4.1048, 0.0, 8.2096], [4.1048, 2.0524, 10.262], [6.1572, 0.0, 10.262], [6.1572, 2.0524, 8.2096], [4.1048, 4.1048, 0.0], [4.1048, 6.1572, 2.0524], [6.1572, 4.1048, 2.0524], [6.1572, 6.1572, 0.0], [4.1048, 4.1048, 4.1048], [4.1048, 6.1572, 6.1572], [6.1572, 4.1048, 6.1572], [6.1572, 6.1572, 4.1048], [4.1048, 4.1048, 8.2096], [4.1048, 6.1572, 10.262], [6.1572, 4.1048, 10.262], [6.1572, 6.1572, 8.2096], [4.1048, 8.2096, 0.0], [4.1048, 10.262, 2.0524], [6.1572, 8.2096, 2.0524], [6.1572, 10.262, 0.0], [4.1048, 8.2096, 4.1048], [4.1048, 10.262, 6.1572], [6.1572, 8.2096, 6.1572], [6.1572, 10.262, 4.1048], [4.1048, 8.2096, 8.2096], [4.1048, 10.262, 10.262], [6.1572, 8.2096, 10.262], [6.1572, 10.262, 8.2096], [8.2096, 0.0, 0.0], [8.2096, 2.0524, 2.0524], [10.262, 0.0, 2.0524], [10.262, 2.0524, 0.0], [8.2096, 0.0, 4.1048], [8.2096, 2.0524, 6.1572], [10.262, 0.0, 6.1572], [10.262, 2.0524, 4.1048], [8.2096, 0.0, 8.2096], [8.2096, 2.0524, 10.262], [10.262, 0.0, 10.262], [10.262, 2.0524, 8.2096], [8.2096, 4.1048, 0.0], [8.2096, 6.1572, 2.0524], [10.262, 4.1048, 2.0524], [10.262, 6.1572, 0.0], [8.2096, 4.1048, 4.1048], [8.2096, 6.1572, 6.1572], [10.262, 4.1048, 6.1572], [10.262, 6.1572, 4.1048], [8.2096, 4.1048, 8.2096], [8.2096, 6.1572, 10.262], [10.262, 4.1048, 10.262], [10.262, 6.1572, 8.2096], [8.2096, 8.2096, 0.0], [8.2096, 10.262, 2.0524], [10.262, 8.2096, 2.0524], [10.262, 10.262, 0.0], [8.2096, 8.2096, 4.1048], [8.2096, 10.262, 6.1572], [10.262, 8.2096, 6.1572], [10.262, 10.262, 4.1048], [8.2096, 8.2096, 8.2096], [8.2096, 10.262, 10.262], [10.262, 8.2096, 10.262], [10.262, 10.262, 8.2096]]}, "relaxed_by_dft_angstrom": {"symbols": ["Ag", "Ag", "Ag", "Ag", "Ag", "Ag", "Ag", "Ag", "Ag", "Ag", "Ag", "Ag", "Ag", "Ag", "Ag", "Ag", "Ag", "Ag", "Ag", "Ag", "Ag", "Ag", "Ag", "Ag", "Ag", "Ag", "Ag", "Ag", "Ag", "Ag", "Ag", "Ag", "Ag", "Ag", "Ag", "Ag", "Ag", "Ag", "Ag", "Ag", "Ag", "Ag", "Ag", "Ag", "Ag", "Ag", "Ag", "Ag", "Ag", "Ag", "Ag", "Ag", "Ag", "Ag", "Ag", "Ag", "Ag", "Ag", "Ag", "Ag", "Ag", "Ag", "Ag", "Ag", "Ag", "Ag", "Ag", "Ag", "Ag", "Ag", "Ag", "Ag", "Ag", "Ag", "Ag", "Ag", "Ag", "Ag", "Ag", "Ag", "Ag", "Ag", "Ag", "Ag", "Ag", "Ag", "Ag", "Ag", "Ag", "Ag", "Ag", "Ag", "Ag", "Ag", "Ag", "Ag", "Ag", "Ag", "Ag", "Ag", "Ag", "Ag", "Ag", "Ag", "Ag", "Ag", "Ag", "Ag"], "cell": [[12.3144, 0.0, 0.0], [0.0, 12.3144, 0.0], [0.0, 0.0, 12.3144]], "positions": [[0.0, 0.0, 0.0], [0.0, 2.0524, 2.0524], [2.0524, 0.0, 2.0524], [2.0524, 2.0524, 0.0], [0.0, 0.0, 4.1048], [0.0, 2.0524, 6.1572], [2.0524, 0.0, 6.1572], [2.0524, 2.0524, 4.1048], [0.0, 0.0, 8.2096], [0.0, 2.0524, 10.262], [2.0524, 0.0, 10.262], [2.0524, 2.0524, 8.2096], [0.0, 4.1048, 0.0], [0.0, 6.1572, 2.0524], [2.0524, 4.1048, 2.0524], [2.0524, 6.1572, 0.0], [0.0, 4.1048, 4.1048], [0.0, 6.1572, 6.1572], [2.0524, 4.1048, 6.1572], [2.0524, 6.1572, 4.1048], [0.0, 4.1048, 8.2096], [0.0, 6.1572, 10.262], [2.0524, 4.1048, 10.262], [2.0524, 6.1572, 8.2096], [0.0, 8.2096, 0.0], [0.0, 10.262, 2.0524], [2.0524, 8.2096, 2.0524], [2.0524, 10.262, 0.0], [0.0, 8.2096, 4.1048], [0.0, 10.262, 6.1572], [2.0524, 8.2096, 6.1572], [2.0524, 10.262, 4.1048], [0.0, 8.2096, 8.2096], [0.0, 10.262, 10.262], [2.0524, 8.2096, 10.262], [2.0524, 10.262, 8.2096], [4.1048, 0.0, 0.0], [4.1048, 2.0524, 2.0524], [6.1572, 0.0, 2.0524], [6.1572, 2.0524, 0.0], [4.1048, 0.0, 4.1048], [4.1048, 2.0524, 6.1572], [6.1572, 0.0, 6.1572], [6.1572, 2.0524, 4.1048], [4.1048, 0.0, 8.2096], [4.1048, 2.0524, 10.262], [6.1572, 0.0, 10.262], [6.1572, 2.0524, 8.2096], [4.1048, 4.1048, 0.0], [4.1048, 6.1572, 2.0524], [6.1572, 4.1048, 2.0524], [6.1572, 6.1572, 0.0], [4.1048, 4.1048, 4.1048], [4.1048, 6.1572, 6.1572], [6.1572, 4.1048, 6.1572], [6.1572, 6.1572, 4.1048], [4.1048, 4.1048, 8.2096], [4.1048, 6.1572, 10.262], [6.1572, 4.1048, 10.262], [6.1572, 6.1572, 8.2096], [4.1048, 8.2096, 0.0], [4.1048, 10.262, 2.0524], [6.1572, 8.2096, 2.0524], [6.1572, 10.262, 0.0], [4.1048, 8.2096, 4.1048], [4.1048, 10.262, 6.1572], [6.1572, 8.2096, 6.1572], [6.1572, 10.262, 4.1048], [4.1048, 8.2096, 8.2096], [4.1048, 10.262, 10.262], [6.1572, 8.2096, 10.262], [6.1572, 10.262, 8.2096], [8.2096, 0.0, 0.0], [8.2096, 2.0524, 2.0524], [10.262, 0.0, 2.0524], [10.262, 2.0524, 0.0], [8.2096, 0.0, 4.1048], [8.2096, 2.0524, 6.1572], [10.262, 0.0, 6.1572], [10.262, 2.0524, 4.1048], [8.2096, 0.0, 8.2096], [8.2096, 2.0524, 10.262], [10.262, 0.0, 10.262], [10.262, 2.0524, 8.2096], [8.2096, 4.1048, 0.0], [8.2096, 6.1572, 2.0524], [10.262, 4.1048, 2.0524], [10.262, 6.1572, 0.0], [8.2096, 4.1048, 4.1048], [8.2096, 6.1572, 6.1572], [10.262, 4.1048, 6.1572], [10.262, 6.1572, 4.1048], [8.2096, 4.1048, 8.2096], [8.2096, 6.1572, 10.262], [10.262, 4.1048, 10.262], [10.262, 6.1572, 8.2096], [8.2096, 8.2096, 0.0], [8.2096, 10.262, 2.0524], [10.262, 8.2096, 2.0524], [10.262, 10.262, 0.0], [8.2096, 8.2096, 4.1048], [8.2096, 10.262, 6.1572], [10.262, 8.2096, 6.1572], [10.262, 10.262, 4.1048], [8.2096, 8.2096, 8.2096], [8.2096, 10.262, 10.262], [10.262, 8.2096, 10.262], [10.262, 10.262, 8.2096]]}}, {"cell": "grain with one V", "site": "in place of one Ag, 12 neighbours at 2.89 Å and the next at 4.10, +2.8 µB", "energy_from_the_grain_eV": 0.0, "dft_version": "0.2.0", "k_mesh": [6, 6, 6], "energy_eV": -816537.5567793741, "stress_GPa": [[0.0728, -0.0, -0.0], [-0.0, 0.0728, -0.0], [-0.0, -0.0, 0.0728]], "total_site_moment_bohr_magnetons": 3.08, "start_made_by": "relaxation in the learned potential PET-OMat", "start_angstrom": {"symbols": ["V", "Ag", "Ag", "Ag", "Ag", "Ag", "Ag", "Ag", "Ag", "Ag", "Ag", "Ag", "Ag", "Ag", "Ag", "Ag", "Ag", "Ag", "Ag", "Ag", "Ag", "Ag", "Ag", "Ag", "Ag", "Ag", "Ag", "Ag", "Ag", "Ag", "Ag", "Ag", "Ag", "Ag", "Ag", "Ag", "Ag", "Ag", "Ag", "Ag", "Ag", "Ag", "Ag", "Ag", "Ag", "Ag", "Ag", "Ag", "Ag", "Ag", "Ag", "Ag", "Ag", "Ag", "Ag", "Ag", "Ag", "Ag", "Ag", "Ag", "Ag", "Ag", "Ag", "Ag", "Ag", "Ag", "Ag", "Ag", "Ag", "Ag", "Ag", "Ag", "Ag", "Ag", "Ag", "Ag", "Ag", "Ag", "Ag", "Ag", "Ag", "Ag", "Ag", "Ag", "Ag", "Ag", "Ag", "Ag", "Ag", "Ag", "Ag", "Ag", "Ag", "Ag", "Ag", "Ag", "Ag", "Ag", "Ag", "Ag", "Ag", "Ag", "Ag", "Ag", "Ag", "Ag", "Ag", "Ag"], "cell": [[12.3144, 0.0, 0.0], [0.0, 12.3144, 0.0], [0.0, 0.0, 12.3144]], "positions": [[0.001142, 0.002503, 0.005775], [0.001142, 2.040894, 2.044166], [2.039532, 0.002503, 2.044166], [2.039532, 2.040894, 0.005775], [0.001142, 0.002503, 4.109023], [0.001142, 2.052974, 6.162975], [2.051612, 0.002503, 6.162975], [2.052417, 2.053778, 4.109343], [0.001142, 0.002503, 8.216927], [0.001142, 2.040894, 10.281784], [2.039532, 0.002503, 10.281784], [2.052417, 2.053778, 8.216607], [0.001142, 4.105751, 0.005775], [0.001142, 6.159703, 2.056246], [2.052417, 4.106071, 2.05705], [2.051612, 6.159703, 0.005775], [0.001142, 4.104964, 4.108236], [0.001142, 6.159703, 6.162975], [2.052083, 4.106431, 6.162975], [2.052083, 6.159703, 4.109703], [0.001142, 4.104964, 8.217714], [0.001142, 6.159703, 10.269704], [2.052417, 4.106071, 10.2689], [2.052083, 6.159703, 8.216247], [0.001142, 8.213655, 0.005775], [0.001142, 10.278512, 2.044166], [2.052417, 8.213335, 2.05705], [2.039532, 10.278512, 0.005775], [0.001142, 8.214442, 4.108236], [0.001142, 10.266432, 6.162975], [2.052083, 8.212975, 6.162975], [2.052417, 10.265628, 4.109343], [0.001142, 8.214442, 8.217714], [0.001142, 10.278512, 10.281784], [2.052417, 8.213335, 10.2689], [2.052417, 10.265628, 8.216607], [4.10439, 0.002503, 0.005775], [4.104709, 2.053778, 2.05705], [6.158342, 0.002503, 2.056246], [6.158342, 2.052974, 0.005775], [4.103602, 0.002503, 4.108236], [4.10507, 2.053444, 6.162975], [6.158342, 0.002503, 6.162975], [6.158342, 2.053444, 4.109703], [4.103602, 0.002503, 8.217714], [4.104709, 2.053778, 10.2689], [6.158342, 0.002503, 10.269704], [6.158342, 2.053444, 8.216247], [4.103602, 4.104964, 0.005775], [4.10507, 6.159703, 2.056716], [6.158342, 4.106431, 2.056716], [6.158342, 6.159703, 0.005775], [4.104729, 4.10609, 4.109362], [4.104773, 6.159703, 6.162975], [6.158342, 4.106134, 6.162975], [6.158342, 6.159703, 4.109406], [4.104729, 4.10609, 8.216588], [4.10507, 6.159703, 10.269234], [6.158342, 4.106431, 10.269234], [6.158342, 6.159703, 8.216544], [4.103602, 8.214442, 0.005775], [4.104709, 10.265628, 2.05705], [6.158342, 8.212975, 2.056716], [6.158342, 10.266432, 0.005775], [4.104729, 8.213316, 4.109362], [4.10507, 10.265962, 6.162975], [6.158342, 8.213272, 6.162975], [6.158342, 10.265962, 4.109703], [4.104729, 8.213316, 8.216588], [4.104709, 10.265628, 10.2689], [6.158342, 8.212975, 10.269234], [6.158342, 10.265962, 8.216247], [8.212293, 0.002503, 0.005775], [8.211974, 2.053778, 2.05705], [10.277151, 0.002503, 2.044166], [10.277151, 2.040894, 0.005775], [8.213081, 0.002503, 4.108236], [8.211613, 2.053444, 6.162975], [10.265071, 0.002503, 6.162975], [10.264266, 2.053778, 4.109343], [8.213081, 0.002503, 8.217714], [8.211974, 2.053778, 10.2689], [10.277151, 0.002503, 10.281784], [10.264266, 2.053778, 8.216607], [8.213081, 4.104964, 0.005775], [8.211613, 6.159703, 2.056716], [10.264266, 4.106071, 2.05705], [10.265071, 6.159703, 0.005775], [8.211954, 4.10609, 4.109362], [8.21191, 6.159703, 6.162975], [10.2646, 4.106431, 6.162975], [10.2646, 6.159703, 4.109703], [8.211954, 4.10609, 8.216588], [8.211613, 6.159703, 10.269234], [10.264266, 4.106071, 10.2689], [10.2646, 6.159703, 8.216247], [8.213081, 8.214442, 0.005775], [8.211974, 10.265628, 2.05705], [10.264266, 8.213335, 2.05705], [10.277151, 10.278512, 0.005775], [8.211954, 8.213316, 4.109362], [8.211613, 10.265962, 6.162975], [10.2646, 8.212975, 6.162975], [10.264266, 10.265628, 4.109343], [8.211954, 8.213316, 8.216588], [8.211974, 10.265628, 10.2689], [10.264266, 8.213335, 10.2689], [10.264266, 10.265628, 8.216607]]}, "relaxed_by_dft_angstrom": {"symbols": ["V", "Ag", "Ag", "Ag", "Ag", "Ag", "Ag", "Ag", "Ag", "Ag", "Ag", "Ag", "Ag", "Ag", "Ag", "Ag", "Ag", "Ag", "Ag", "Ag", "Ag", "Ag", "Ag", "Ag", "Ag", "Ag", "Ag", "Ag", "Ag", "Ag", "Ag", "Ag", "Ag", "Ag", "Ag", "Ag", "Ag", "Ag", "Ag", "Ag", "Ag", "Ag", "Ag", "Ag", "Ag", "Ag", "Ag", "Ag", "Ag", "Ag", "Ag", "Ag", "Ag", "Ag", "Ag", "Ag", "Ag", "Ag", "Ag", "Ag", "Ag", "Ag", "Ag", "Ag", "Ag", "Ag", "Ag", "Ag", "Ag", "Ag", "Ag", "Ag", "Ag", "Ag", "Ag", "Ag", "Ag", "Ag", "Ag", "Ag", "Ag", "Ag", "Ag", "Ag", "Ag", "Ag", "Ag", "Ag", "Ag", "Ag", "Ag", "Ag", "Ag", "Ag", "Ag", "Ag", "Ag", "Ag", "Ag", "Ag", "Ag", "Ag", "Ag", "Ag", "Ag", "Ag", "Ag", "Ag"], "cell": [[12.3144, 0.0, 0.0], [0.0, 12.3144, 0.0], [0.0, 0.0, 12.3144]], "positions": [[0.001142, 0.002503, 0.005775], [0.001142, 2.047808, 2.05108], [2.046446, 0.002503, 2.05108], [2.046446, 2.047808, 0.005775], [0.001142, 0.002503, 4.107073], [0.001142, 2.053601, 6.162975], [2.052239, 0.002503, 6.162975], [2.052793, 2.054155, 4.109231], [0.001142, 0.002503, 8.218877], [0.001142, 2.047808, 10.27487], [2.046446, 0.002503, 10.27487], [2.052793, 2.054155, 8.216719], [0.001142, 4.103801, 0.005775], [0.001142, 6.159703, 2.056873], [2.052793, 4.105959, 2.057427], [2.052239, 6.159703, 0.005775], [0.001142, 4.107431, 4.110703], [0.001142, 6.159703, 6.162975], [2.053027, 4.106768, 6.162975], [2.053027, 6.159703, 4.11004], [0.001142, 4.107431, 8.215247], [0.001142, 6.159703, 10.269077], [2.052793, 4.105959, 10.268523], [2.053027, 6.159703, 8.21591], [0.001142, 8.215605, 0.005775], [0.001142, 10.271598, 2.05108], [2.052793, 8.213447, 2.057427], [2.046446, 10.271598, 0.005775], [0.001142, 8.211975, 4.110703], [0.001142, 10.265805, 6.162975], [2.053027, 8.212638, 6.162975], [2.052793, 10.265251, 4.109231], [0.001142, 8.211975, 8.215247], [0.001142, 10.271598, 10.27487], [2.052793, 8.213447, 10.268523], [2.052793, 10.265251, 8.216719], [4.102439, 0.002503, 0.005775], [4.104597, 2.054155, 2.057427], [6.158342, 0.002503, 2.056873], [6.158342, 2.053601, 0.005775], [4.10607, 0.002503, 4.110703], [4.105407, 2.054388, 6.162975], [6.158342, 0.002503, 6.162975], [6.158342, 2.054388, 4.11004], [4.10607, 0.002503, 8.215247], [4.104597, 2.054155, 10.268523], [6.158342, 0.002503, 10.269077], [6.158342, 2.054388, 8.21591], [4.10607, 4.107431, 0.005775], [4.105407, 6.159703, 2.05766], [6.158342, 4.106768, 2.05766], [6.158342, 6.159703, 0.005775], [4.10573, 4.107092, 4.110364], [4.10526, 6.159703, 6.162975], [6.158342, 4.106621, 6.162975], [6.158342, 6.159703, 4.109893], [4.10573, 4.107092, 8.215586], [4.105407, 6.159703, 10.26829], [6.158342, 4.106768, 10.26829], [6.158342, 6.159703, 8.216057], [4.10607, 8.211975, 0.005775], [4.104597, 10.265251, 2.057427], [6.158342, 8.212638, 2.05766], [6.158342, 10.265805, 0.005775], [4.10573, 8.212314, 4.110364], [4.105407, 10.265018, 6.162975], [6.158342, 8.212785, 6.162975], [6.158342, 10.265018, 4.11004], [4.10573, 8.212314, 8.215586], [4.104597, 10.265251, 10.268523], [6.158342, 8.212638, 10.26829], [6.158342, 10.265018, 8.21591], [8.214244, 0.002503, 0.005775], [8.212086, 2.054155, 2.057427], [10.270237, 0.002503, 2.05108], [10.270237, 2.047808, 0.005775], [8.210614, 0.002503, 4.110703], [8.211277, 2.054388, 6.162975], [10.264444, 0.002503, 6.162975], [10.26389, 2.054155, 4.109231], [8.210614, 0.002503, 8.215247], [8.212086, 2.054155, 10.268523], [10.270237, 0.002503, 10.27487], [10.26389, 2.054155, 8.216719], [8.210614, 4.107431, 0.005775], [8.211277, 6.159703, 2.05766], [10.26389, 4.105959, 2.057427], [10.264444, 6.159703, 0.005775], [8.210953, 4.107092, 4.110364], [8.211423, 6.159703, 6.162975], [10.263657, 4.106768, 6.162975], [10.263657, 6.159703, 4.11004], [8.210953, 4.107092, 8.215586], [8.211277, 6.159703, 10.26829], [10.26389, 4.105959, 10.268523], [10.263657, 6.159703, 8.21591], [8.210614, 8.211975, 0.005775], [8.212086, 10.265251, 2.057427], [10.26389, 8.213447, 2.057427], [10.270237, 10.271598, 0.005775], [8.210953, 8.212314, 4.110364], [8.211277, 10.265018, 6.162975], [10.263657, 8.212638, 6.162975], [10.26389, 10.265251, 4.109231], [8.210953, 8.212314, 8.215586], [8.212086, 10.265251, 10.268523], [10.26389, 8.213447, 10.268523], [10.26389, 10.265251, 8.216719]]}}, {"cell": "close-packed stack, pure, with no fault", "dft_version": "0.2.0", "k_mesh": [15, 15, 5], "energy_eV": -182494.56517566176, "stress_GPa": [[0.1023, 0.0, 0.0], [0.0, 0.1023, 0.0], [0.0, 0.0, -0.0302]], "total_site_moment_bohr_magnetons": 0.0, "start_made_by": "the ideal lattice", "start_angstrom": {"symbols": ["Ag", "Ag", "Ag", "Ag", "Ag", "Ag", "Ag", "Ag", "Ag", "Ag", "Ag", "Ag", "Ag", "Ag", "Ag", "Ag", "Ag", "Ag", "Ag", "Ag", "Ag", "Ag", "Ag", "Ag"], "cell": [[5.805347, -0.0, 0.0], [2.902673, 5.027578, 0.0], [0.0, 0.0, 14.220137]], "positions": [[0.0, 0.0, 0.0], [1.451337, 2.513789, 0.0], [2.902673, -0.0, 0.0], [4.35401, 2.513789, 0.0], [1.451337, 0.83793, 2.370023], [2.902673, 3.351718, 2.370023], [4.35401, 0.83793, 2.370023], [5.805347, 3.351718, 2.370023], [2.902673, 1.675859, 4.740046], [4.35401, 4.189648, 4.740046], [5.805347, 1.675859, 4.740046], [7.256683, 4.189648, 4.740046], [4.35401, 2.513789, 7.110069], [2.902673, 0.0, 7.110069], [1.451337, 2.513789, 7.110069], [-0.0, 0.0, 7.110069], [5.805347, 3.351718, 9.480091], [4.35401, 0.83793, 9.480091], [2.902673, 3.351718, 9.480091], [1.451337, 0.83793, 9.480091], [7.256683, 4.189648, 11.850114], [5.805347, 1.675859, 11.850114], [4.35401, 4.189648, 11.850114], [2.902673, 1.675859, 11.850114]]}, "relaxed_by_dft_angstrom": {"symbols": ["Ag", "Ag", "Ag", "Ag", "Ag", "Ag", "Ag", "Ag", "Ag", "Ag", "Ag", "Ag", "Ag", "Ag", "Ag", "Ag", "Ag", "Ag", "Ag", "Ag", "Ag", "Ag", "Ag", "Ag"], "cell": [[5.805347, 0.0, 0.0], [2.902673, 5.027578, 0.0], [0.0, 0.0, 14.220137]], "positions": [[-0.0, -0.0, 0.0], [1.451336, 2.513789, 0.0], [2.902674, -0.0, 0.0], [4.35401, 2.513789, 0.0], [1.451337, 0.837929, 2.370023], [2.902673, 3.351718, 2.370023], [4.35401, 0.837929, 2.370023], [5.805347, 3.351718, 2.370023], [2.902673, 1.675859, 4.740046], [4.35401, 4.189648, 4.740046], [5.805347, 1.675859, 4.740046], [7.256683, 4.189648, 4.740046], [4.35401, 2.513789, 7.110069], [2.902674, -0.0, 7.110069], [1.451336, 2.513789, 7.110069], [-0.0, -0.0, 7.110069], [5.805347, 3.351718, 9.480091], [4.35401, 0.837929, 9.480091], [2.902673, 3.351718, 9.480091], [1.451337, 0.837929, 9.480091], [7.256683, 4.189648, 11.850114], [5.805347, 1.675859, 11.850114], [4.35401, 4.189648, 11.850114], [2.902673, 1.675859, 11.850114]]}}, {"cell": "close-packed stack, pure, with a fault", "dft_version": "0.2.0", "k_mesh": [15, 15, 5], "energy_eV": -182494.53199913597, "stress_GPa": [[0.1084, -0.0008, 0.0215], [-0.0008, 0.1075, -0.0124], [0.0215, -0.0124, -0.2204]], "total_site_moment_bohr_magnetons": 0.0, "start_made_by": "the ideal lattice", "start_angstrom": {"symbols": ["Ag", "Ag", "Ag", "Ag", "Ag", "Ag", "Ag", "Ag", "Ag", "Ag", "Ag", "Ag", "Ag", "Ag", "Ag", "Ag", "Ag", "Ag", "Ag", "Ag", "Ag", "Ag", "Ag", "Ag"], "cell": [[5.805347, -0.0, 0.0], [2.902673, 5.027578, 0.0], [-1.451337, 0.83793, 14.220137]], "positions": [[0.0, 0.0, 0.0], [1.451337, 2.513789, 0.0], [2.902673, -0.0, 0.0], [4.35401, 2.513789, 0.0], [1.451337, 0.83793, 2.370023], [2.902673, 3.351718, 2.370023], [4.35401, 0.83793, 2.370023], [5.805347, 3.351718, 2.370023], [2.902673, 1.675859, 4.740046], [4.35401, 4.189648, 4.740046], [5.805347, 1.675859, 4.740046], [7.256683, 4.189648, 4.740046], [4.35401, 2.513789, 7.110069], [5.805347, 5.027578, 7.110069], [1.451337, 2.513789, 7.110069], [2.902673, 5.027578, 7.110069], [5.805347, 3.351718, 9.480091], [4.35401, 0.83793, 9.480091], [2.902673, 3.351718, 9.480091], [1.451337, 0.83793, 9.480091], [1.451337, 4.189648, 11.850114], [0.0, 1.675859, 11.850114], [4.35401, 4.189648, 11.850114], [2.902673, 1.675859, 11.850114]]}, "relaxed_by_dft_angstrom": {"symbols": ["Ag", "Ag", "Ag", "Ag", "Ag", "Ag", "Ag", "Ag", "Ag", "Ag", "Ag", "Ag", "Ag", "Ag", "Ag", "Ag", "Ag", "Ag", "Ag", "Ag", "Ag", "Ag", "Ag", "Ag"], "cell": [[5.805347, 0.0, 0.0], [2.902673, 5.027578, 0.0], [-1.451337, 0.83793, 14.220137]], "positions": [[-0.00011, 6.3e-05, 0.003446], [1.451227, 2.513852, 0.003446], [2.902564, 6.3e-05, 0.003446], [4.3539, 2.513852, 0.003446], [1.451288, 0.837958, 2.375123], [2.902624, 3.351747, 2.375123], [4.353961, 0.837958, 2.375123], [5.805298, 3.351747, 2.375123], [2.902654, 1.67587, 4.741737], [4.353991, 4.189659, 4.741737], [5.805328, 1.67587, 4.741737], [7.256664, 4.189659, 4.741737], [4.354029, 2.513778, 7.108378], [5.805366, 5.027567, 7.108378], [1.451356, 2.513778, 7.108378], [2.902692, 5.027567, 7.108378], [5.805396, 3.35169, 9.474992], [4.354059, 0.837901, 9.474992], [2.902722, 3.35169, 9.474992], [1.451386, 0.837901, 9.474992], [1.451446, 4.189585, 11.846668], [0.00011, 1.675796, 11.846668], [4.35412, 4.189585, 11.846668], [2.902783, 1.675796, 11.846668]]}}, {"cell": "close-packed stack, one V, with no fault", "dft_version": "0.2.0", "k_mesh": [11, 11, 4], "energy_eV": -177806.6107101985, "stress_GPa": [[-0.1209, 0.0, -0.0], [0.0, -0.1209, -0.0], [-0.0, -0.0, 0.0592]], "total_site_moment_bohr_magnetons": 3.22, "start_made_by": "the ideal lattice", "start_angstrom": {"symbols": ["V", "Ag", "Ag", "Ag", "Ag", "Ag", "Ag", "Ag", "Ag", "Ag", "Ag", "Ag", "Ag", "Ag", "Ag", "Ag", "Ag", "Ag", "Ag", "Ag", "Ag", "Ag", "Ag", "Ag"], "cell": [[5.801104, -0.0, 0.0], [2.900552, 5.023903, 0.0], [0.0, -0.0, 14.209745]], "positions": [[0.0, 0.0, 0.0], [1.450276, 2.511952, 0.0], [2.900552, -0.0, 0.0], [4.350828, 2.511952, 0.0], [1.450276, 0.837317, 2.368291], [2.900552, 3.349269, 2.368291], [4.350828, 0.837317, 2.368291], [5.801104, 3.349269, 2.368291], [2.900552, 1.674634, 4.736582], [4.350828, 4.186586, 4.736582], [5.801104, 1.674634, 4.736582], [7.25138, 4.186586, 4.736582], [4.350828, 2.511952, 7.104872], [2.900552, -0.0, 7.104872], [1.450276, 2.511952, 7.104872], [-0.0, -0.0, 7.104872], [5.801104, 3.349269, 9.473163], [4.350828, 0.837317, 9.473163], [2.900552, 3.349269, 9.473163], [1.450276, 0.837317, 9.473163], [7.25138, 4.186586, 11.841454], [5.801104, 1.674634, 11.841454], [4.350828, 4.186586, 11.841454], [2.900552, 1.674634, 11.841454]]}, "relaxed_by_dft_angstrom": {"symbols": ["V", "Ag", "Ag", "Ag", "Ag", "Ag", "Ag", "Ag", "Ag", "Ag", "Ag", "Ag", "Ag", "Ag", "Ag", "Ag", "Ag", "Ag", "Ag", "Ag", "Ag", "Ag", "Ag", "Ag"], "cell": [[5.801104, 0.0, 0.0], [2.900552, 5.023903, 0.0], [0.0, 0.0, 14.209745]], "positions": [[0.0, 0.0, -0.0], [1.450276, 2.511952, -0.0], [2.900552, 0.0, -0.0], [4.350828, 2.511952, -0.0], [1.445176, 0.834373, 2.354432], [2.900552, 3.355158, 2.354432], [4.355928, 0.834373, 2.354432], [5.801104, 3.349269, 2.355548], [2.900552, 1.674634, 4.736804], [4.351784, 4.186034, 4.731368], [5.801104, 1.675738, 4.731368], [7.250424, 4.186034, 4.731368], [4.350828, 2.511952, 7.104872], [2.900552, 0.0, 7.104872], [1.450276, 2.511952, 7.104872], [0.0, 0.0, 7.104872], [5.801104, 3.349269, 9.472941], [4.349872, 0.837869, 9.478377], [2.900552, 3.348165, 9.478377], [1.451232, 0.837869, 9.478377], [7.25648, 4.18953, 11.855313], [5.801104, 1.668746, 11.855313], [4.345728, 4.18953, 11.855313], [2.900552, 1.674634, 11.854197]]}}, {"cell": "close-packed stack, one V in layer 1 from a fault", "dft_version": "0.2.0", "k_mesh": [11, 11, 4], "energy_eV": -177806.55232069216, "stress_GPa": [[-0.1457, -0.0004, -0.0366], [-0.0004, -0.1462, 0.0211], [-0.0366, 0.0211, -0.1022]], "total_site_moment_bohr_magnetons": 3.2, "start_made_by": "the ideal lattice", "start_angstrom": {"symbols": ["V", "Ag", "Ag", "Ag", "Ag", "Ag", "Ag", "Ag", "Ag", "Ag", "Ag", "Ag", "Ag", "Ag", "Ag", "Ag", "Ag", "Ag", "Ag", "Ag", "Ag", "Ag", "Ag", "Ag"], "cell": [[5.801104, -0.0, 0.0], [2.900552, 5.023903, 0.0], [-1.450276, 0.837317, 14.209745]], "positions": [[0.0, 0.0, 0.0], [1.450276, 2.511952, 0.0], [2.900552, -0.0, 0.0], [4.350828, 2.511952, 0.0], [1.450276, 0.837317, 2.368291], [2.900552, 3.349269, 2.368291], [4.350828, 0.837317, 2.368291], [5.801104, 3.349269, 2.368291], [2.900552, 1.674634, 4.736582], [4.350828, 4.186586, 4.736582], [5.801104, 1.674634, 4.736582], [7.25138, 4.186586, 4.736582], [4.350828, 2.511952, 7.104872], [5.801104, 5.023903, 7.104872], [1.450276, 2.511952, 7.104872], [2.900552, 5.023903, 7.104872], [5.801104, 3.349269, 9.473163], [4.350828, 0.837317, 9.473163], [2.900552, 3.349269, 9.473163], [1.450276, 0.837317, 9.473163], [1.450276, 4.186586, 11.841454], [-0.0, 1.674634, 11.841454], [4.350828, 4.186586, 11.841454], [2.900552, 1.674634, 11.841454]]}, "relaxed_by_dft_angstrom": {"symbols": ["V", "Ag", "Ag", "Ag", "Ag", "Ag", "Ag", "Ag", "Ag", "Ag", "Ag", "Ag", "Ag", "Ag", "Ag", "Ag", "Ag", "Ag", "Ag", "Ag", "Ag", "Ag", "Ag", "Ag"], "cell": [[5.801104, 0.0, 0.0], [2.900552, 5.023903, 0.0], [-1.450276, 0.837317, 14.209745]], "positions": [[0.001884, -0.001087, 0.004168], [1.456121, 2.508577, 0.003711], [2.901487, 0.005911, 0.002904], [4.346176, 2.508186, 0.002904], [1.442545, 0.834419, 2.361714], [2.899197, 3.357413, 2.361714], [4.353519, 0.835764, 2.362715], [5.798933, 3.350522, 2.353564], [2.898461, 1.675842, 4.740227], [4.352109, 4.185847, 4.737072], [5.80027, 1.677565, 4.731228], [7.248426, 4.185843, 4.731228], [4.351938, 2.510274, 7.104583], [5.803111, 5.02378, 7.104583], [1.448614, 2.512911, 7.102399], [2.898718, 5.024962, 7.10088], [5.801667, 3.348943, 9.471339], [4.351978, 0.836653, 9.475456], [2.900706, 3.348551, 9.469456], [1.450975, 0.837543, 9.469456], [1.451718, 4.191076, 11.850407], [-0.003168, 1.67114, 11.850407], [4.352367, 4.185698, 11.855051], [2.907705, 1.670505, 11.850279]]}}, {"cell": "close-packed stack, one V in layer 2 from a fault", "dft_version": "0.2.0", "k_mesh": [11, 11, 4], "energy_eV": -177806.55696941103, "stress_GPa": [[-0.1326, -0.0145, -0.0355], [-0.0145, -0.1493, 0.0205], [-0.0355, 0.0205, -0.1075]], "total_site_moment_bohr_magnetons": 3.2, "start_made_by": "the ideal lattice", "start_angstrom": {"symbols": ["Ag", "Ag", "Ag", "Ag", "V", "Ag", "Ag", "Ag", "Ag", "Ag", "Ag", "Ag", "Ag", "Ag", "Ag", "Ag", "Ag", "Ag", "Ag", "Ag", "Ag", "Ag", "Ag", "Ag"], "cell": [[5.801104, -0.0, 0.0], [2.900552, 5.023903, 0.0], [-1.450276, 0.837317, 14.209745]], "positions": [[0.0, 0.0, 0.0], [1.450276, 2.511952, 0.0], [2.900552, -0.0, 0.0], [4.350828, 2.511952, 0.0], [1.450276, 0.837317, 2.368291], [2.900552, 3.349269, 2.368291], [4.350828, 0.837317, 2.368291], [5.801104, 3.349269, 2.368291], [2.900552, 1.674634, 4.736582], [4.350828, 4.186586, 4.736582], [5.801104, 1.674634, 4.736582], [7.25138, 4.186586, 4.736582], [4.350828, 2.511952, 7.104872], [5.801104, 5.023903, 7.104872], [1.450276, 2.511952, 7.104872], [2.900552, 5.023903, 7.104872], [5.801104, 3.349269, 9.473163], [4.350828, 0.837317, 9.473163], [2.900552, 3.349269, 9.473163], [1.450276, 0.837317, 9.473163], [1.450276, 4.186586, 11.841454], [-0.0, 1.674634, 11.841454], [4.350828, 4.186586, 11.841454], [2.900552, 1.674634, 11.841454]]}, "relaxed_by_dft_angstrom": {"symbols": ["Ag", "Ag", "Ag", "Ag", "V", "Ag", "Ag", "Ag", "Ag", "Ag", "Ag", "Ag", "Ag", "Ag", "Ag", "Ag", "Ag", "Ag", "Ag", "Ag", "Ag", "Ag", "Ag", "Ag"], "cell": [[5.801104, 0.0, 0.0], [2.900552, 5.023903, 0.0], [-1.450276, 0.837317, 14.209745]], "positions": [[0.007239, 0.002271, 0.018254], [1.451929, 2.504547, 0.018254], [2.899623, 0.000537, 0.016166], [4.353375, 2.510481, 0.012771], [1.450055, 0.837445, 2.374714], [2.900726, 3.349168, 2.373041], [4.350567, 0.837639, 2.373168], [5.800695, 3.349334, 2.373168], [2.892109, 1.672221, 4.724489], [4.348697, 4.195105, 4.724489], [5.801824, 1.674219, 4.726117], [7.247976, 4.188551, 4.725337], [4.347828, 2.513683, 7.103832], [5.801201, 5.023847, 7.103514], [1.449858, 2.513947, 7.095621], [2.898615, 5.023267, 7.095621], [5.802856, 3.346522, 9.467691], [4.354083, 0.837173, 9.467691], [2.899232, 3.350031, 9.470706], [1.447984, 0.83864, 9.466028], [1.450313, 4.186564, 11.841597], [0.002051, 1.67345, 11.846439], [4.353933, 4.185914, 11.839369], [2.902686, 1.672282, 11.839369]]}}, {"cell": "close-packed stack, one V in layer 3 from a fault", "dft_version": "0.2.0", "k_mesh": [11, 11, 4], "energy_eV": -177806.56331867684, "stress_GPa": [[-0.1315, -0.0143, -0.0371], [-0.0143, -0.1481, 0.0214], [-0.0371, 0.0214, -0.098]], "total_site_moment_bohr_magnetons": 3.19, "start_made_by": "the ideal lattice", "start_angstrom": {"symbols": ["Ag", "Ag", "Ag", "Ag", "Ag", "Ag", "Ag", "Ag", "V", "Ag", "Ag", "Ag", "Ag", "Ag", "Ag", "Ag", "Ag", "Ag", "Ag", "Ag", "Ag", "Ag", "Ag", "Ag"], "cell": [[5.801104, -0.0, 0.0], [2.900552, 5.023903, 0.0], [-1.450276, 0.837317, 14.209745]], "positions": [[0.0, 0.0, 0.0], [1.450276, 2.511952, 0.0], [2.900552, -0.0, 0.0], [4.350828, 2.511952, 0.0], [1.450276, 0.837317, 2.368291], [2.900552, 3.349269, 2.368291], [4.350828, 0.837317, 2.368291], [5.801104, 3.349269, 2.368291], [2.900552, 1.674634, 4.736582], [4.350828, 4.186586, 4.736582], [5.801104, 1.674634, 4.736582], [7.25138, 4.186586, 4.736582], [4.350828, 2.511952, 7.104872], [5.801104, 5.023903, 7.104872], [1.450276, 2.511952, 7.104872], [2.900552, 5.023903, 7.104872], [5.801104, 3.349269, 9.473163], [4.350828, 0.837317, 9.473163], [2.900552, 3.349269, 9.473163], [1.450276, 0.837317, 9.473163], [1.450276, 4.186586, 11.841454], [-0.0, 1.674634, 11.841454], [4.350828, 4.186586, 11.841454], [2.900552, 1.674634, 11.841454]]}, "relaxed_by_dft_angstrom": {"symbols": ["Ag", "Ag", "Ag", "Ag", "Ag", "Ag", "Ag", "Ag", "V", "Ag", "Ag", "Ag", "Ag", "Ag", "Ag", "Ag", "Ag", "Ag", "Ag", "Ag", "Ag", "Ag", "Ag", "Ag"], "cell": [[5.801104, 0.0, 0.0], [2.900552, 5.023903, 0.0], [-1.450276, 0.837317, 14.209745]], "positions": [[0.001981, -0.001143, 0.003417], [1.450085, 2.512062, 0.005124], [2.90099, -0.001354, 0.01021], [4.352219, 2.51225, 0.01021], [1.458314, 0.839944, 2.387823], [2.902296, 3.340995, 2.387823], [4.349275, 0.838214, 2.385772], [5.803866, 3.347674, 2.385728], [2.900386, 1.67473, 4.73875], [4.350776, 4.186616, 4.738214], [5.800894, 1.674709, 4.737956], [7.251211, 4.186731, 4.737956], [4.342392, 2.50924, 7.088946], [5.799235, 5.032564, 7.088946], [1.451361, 2.511325, 7.090187], [2.897215, 5.02583, 7.0903], [5.798674, 3.350672, 9.467847], [4.351184, 0.837112, 9.468987], [2.900328, 3.350864, 9.460298], [1.448782, 0.836714, 9.460298], [1.452099, 4.18348, 11.83824], [0.003601, 1.674609, 11.83824], [4.349974, 4.187079, 11.83848], [2.898317, 1.675924, 11.837697]]}}], "run_times": ["r²SCAN equation of state in the DFT code (1 atoms): 14 s on 16 vCPUs (Intel Xeon).", "vibrations with the learned potential PET-OMat (108 atoms): 63 s on 16 vCPUs (Intel Xeon).", "search for sites, and vibrations, with the learned potential PET-OMat (108 atoms): 86 s on 16 vCPUs (AMD EPYC).", "r²SCAN relaxation, 3 runs (24 to 108 atoms): 33 to 119 s each on 16 vCPUs (AMD EPYC).", "r²SCAN relaxation, 5 runs (24 to 108 atoms): 87 to 372 s each on 60 vCPUs (AMD EPYC).", "search for states of lower symmetry with the learned potential PET-OMat (24 atoms): 17 s on 16 vCPUs (AMD EPYC)."]}